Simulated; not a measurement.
{"material": "amorphous Ta₆₉Ti₁₉Sr₁₂ oxide", "family": "amorphous high-κ oxides", "design": {"base": "Ta", "second": "Ti", "second_percent": 19, "third": "Sr", "third_percent": 12, "fourth": null, "fourth_percent": 0, "nitrogen": 0}, "nominal_atomic_percent": {"O": 68.99, "Sr": 3.72, "Ta": 21.4, "Ti": 5.89}, "method": "One cell of this glass, which learned potentials quenched from the melt and DFT then relaxed. One cell's values scatter about the glass's. Springs kept the hot anions from pairing. So fast a quench leaves more disorder than a real glass has, and the composition may really crystallise or unmix. VASP then calculated the cells in r²SCAN+rVV10 at one k-point, without spin. A cell counts as relaxed if no force is over 0.15 eV/Å. A learned potential proposes how the ions follow a strain or a field, and directions in which it slides are pinned. That can leave one cell's modulus a fifth too high. The moduli are Voigt's averages, an upper bound. Neighbours are counted within 1.32 times the cation's usual distance to its three nearest anions, and their means are over the cations. The mean bond length averages each kind of bond's median. The formation energy is from the elements' crystals and molecules, whose runs had their own cutoff and k-meshes, with no correction. The electrons' responses are plain r²SCAN's. The spectrum is of independent electrons on a finer mesh, with the empty bands raised by HSE06's shift. Tauc's line is fitted where α is 30,000 to 200,000 per cm, and no gap is given where it ends well below the cells' lowest transitions. The index is at 633 nm, from ε∞ in a finite field, with that spectrum's dispersion.", "check_against_measurements": {"summary": "Against measurements on dense films and bulk glasses of oxides and oxynitrides, this method's mean error, and its root-mean-square error in a change, were: density 1% low and 5% (45 cases); Young's modulus 18% low and 21% (29 cases); index 1% high and 3% (34 cases); dielectric constant κ 3% low and 37% (76 cases); Tauc gap 13% low and 23% (31 cases, and 1 with no value). Over amorphous materials of all sorts, they were 1% high and 2% for 50 bond lengths, and 1% high and 13% for 53 coordination numbers. No formation energy or thermal conductivity was compared.", "properties": {"density": {"bar": "met", "least_change_taken_as_resolved": "12%"}, "Young's modulus": {"bar": "missed, with an error in a change of 21% (23% among films), against a bar of 11% and 64% for predicting no change", "least_change_taken_as_resolved": "26%"}, "refractive index": {"bar": "missed, with an error in a change of 4.1% among films, against a bar of 3.5% and 19% for predicting no change", "least_change_taken_as_resolved": "7%"}, "dielectric constant κ": {"bar": "missed, with an error in a change of 37% (45% among films), against a bar of 15% and 90% for predicting no change", "least_change_taken_as_resolved": "57%"}, "Tauc gap": {"bar": "missed, with an error in a change of 23%, against a bar of 9% and 39% for predicting no change", "least_change_taken_as_resolved": "26%"}, "mean bond length": {"bar": "missed, with an error in a change of 2.7% among films, against a bar of 2% and 22% for predicting no change", "least_change_taken_as_resolved": "4%"}, "mean coordination number": {"bar": "missed, with an error in a change of 13% (15% among films), against a bar of 10% and 69% for predicting no change", "least_change_taken_as_resolved": "17%"}}}, "atoms_in_the_cell": {"O": 71, "Sr": 4, "Ta": 22, "Ti": 6}, "density_g_per_cm3": 6.778, "youngs_modulus_gpa": 85.727, "mean_coordination": 6.094, "mean_bond_length_angstrom": 2.082, "formation_energy_ev_per_atom": -3.125, "bulk_modulus_gpa": 74.253, "shear_modulus_gpa": 32.781, "failures": [], "structure_from_the_learned_potential": {"cubic_cell_side_angstrom": 11.298, "positions_angstrom": {"O": [[6.063, 3.988, 10.615], [9.877, 1.148, 7.087], [10.956, 9.064, 4.239], [6.845, 5.75, 2.829], [6.541, 2.922, 3.742], [1.183, 9.344, 6.959], [3.169, 1.064, 5.052], [5.981, 4.585, 5.546], [7.244, 9.729, 3.415], [5.893, 0.652, 5.049], [5.843, 10.047, 1.299], [1.079, 4.235, 3.782], [10.224, 7.22, 1.881], [0.053, 10.814, 11.263], [3.772, 6.303, 5.852], [1.498, 2.004, 2.882], [4.87, 2.679, 6.947], [4.558, 0.076, 10.015], [2.47, 0.233, 0.506], [8.441, 0.202, 0.293], [1.497, 7.853, 10.339], [6.099, 7.305, 10.597], [6.445, 1.36, 8.555], [5.04, 3.822, 1.943], [10.13, 8.004, 6.688], [8.816, 5.338, 4.532], [2.299, 8.197, 4.935], [3.8, 3.748, 4.663], [4.205, 0.262, 2.548], [0.95, 6.732, 7.835], [10.085, 7.104, 10.5], [0.999, 8.766, 1.319], [3.884, 10.067, 6.318], [9.72, 0.124, 4.326], [5.154, 5.396, 8.084], [10.453, 4.51, 6.67], [4.129, 5.417, 10.952], [10.227, 4.792, 2.629], [10.06, 2.763, 4.502], [3.633, 9.331, 0.414], [9.438, 9.954, 2.292], [4.741, 9.146, 3.99], [8.406, 5.618, 0.613], [5.126, 1.769, 0.606], [10.024, 1.229, 9.549], [8.483, 9.237, 10.869], [2.949, 0.875, 7.798], [5.957, 7.825, 6.126], [8.074, 7.917, 8.627], [8.394, 9.832, 6.047], [7.77, 2.428, 6.561], [3.753, 2.741, 9.771], [10.5, 9.555, 8.982], [0.233, 6.256, 5.071], [7.696, 7.89, 1.353], [7.829, 2.991, 1.023], [8.438, 3.103, 9.36], [11.007, 2.676, 0.909], [8.696, 7.677, 3.941], [0.852, 0.025, 5.311], [0.963, 2.551, 5.846], [3.514, 8.007, 7.791], [0.501, 4.103, 9.254], [2.39, 3.426, 0.827], [7.603, 5.63, 9.577], [4.259, 6.111, 3.222], [6.96, 0.622, 2.443], [8.355, 10.896, 8.646], [2.066, 10.099, 9.334], [0.87, 5.511, 0.878], [2.455, 4.265, 7.189]], "Sr": [[1.043, 1.917, 10.274], [7.677, 6.198, 6.649], [0.393, 10.967, 2.612], [5.09, 7.656, 1.605]], "Ta": [[7.821, 10.009, 1.334], [10.538, 4.608, 4.637], [4.534, 1.403, 8.731], [8.984, 9.527, 4.257], [4.215, 4.705, 6.564], [9.725, 10.85, 10.298], [8.36, 1.55, 8.303], [8.108, 7.257, 10.733], [8.689, 6.225, 2.663], [1.879, 8.385, 8.445], [0.717, 4.865, 7.67], [2.248, 2.623, 4.482], [0.546, 8.048, 5.502], [6.233, 2.479, 5.567], [9.1, 9.162, 7.756], [0.15, 7.181, 0.503], [4.163, 3.6, 0.254], [0.694, 3.819, 1.85], [5.572, 10.805, 3.544], [4.249, 8.251, 5.73], [1.897, 9.767, 11.193], [10.69, 1.253, 5.467]], "Ti": [[6.472, 2.278, 1.924], [5.638, 5.705, 9.82], [4.355, 11.185, 0.63], [5.348, 4.875, 3.535], [7.889, 4.064, 10.829], [2.506, 11.186, 6.298]]}}, "structure_relaxed_by_dft": {"cubic_cell_side_angstrom": 11.213, "positions_angstrom": {"O": [[6.017, 3.939, 10.528], [9.839, 1.036, 7.148], [11.097, 9.101, 4.096], [6.702, 5.706, 2.757], [6.444, 2.821, 3.734], [1.203, 9.494, 6.748], [3.293, 1.123, 5.141], [5.928, 4.47, 5.496], [7.284, 9.578, 3.484], [5.955, 0.569, 5.115], [5.846, 9.908, 1.391], [1.056, 4.171, 3.69], [10.153, 7.107, 1.841], [0.095, 10.638, 11.151], [3.92, 6.269, 5.736], [1.655, 2.007, 2.878], [4.825, 2.638, 6.924], [4.542, 0.016, 9.935], [2.482, 0.172, 0.57], [8.523, 0.17, 0.42], [1.424, 7.777, 10.156], [6.054, 7.275, 10.51], [6.416, 1.401, 8.519], [4.996, 3.671, 1.947], [9.934, 8.358, 6.213], [8.669, 5.192, 4.403], [2.418, 8.123, 4.92], [3.606, 3.701, 4.719], [4.265, 0.226, 2.594], [0.762, 6.816, 7.478], [10.011, 7.016, 10.371], [1.07, 8.612, 1.294], [3.96, 10.075, 6.444], [9.652, 0.04, 4.452], [5.138, 5.331, 8.033], [10.017, 4.742, 6.587], [4.091, 5.366, 10.916], [10.154, 4.707, 2.563], [9.808, 2.708, 4.297], [3.692, 9.203, 0.374], [9.425, 9.784, 2.417], [4.786, 9.017, 4.098], [8.339, 5.549, 0.586], [5.156, 1.671, 0.587], [9.92, 1.223, 9.554], [8.433, 9.164, 10.795], [2.778, 0.946, 7.795], [6.021, 7.777, 6.287], [8.068, 7.837, 8.515], [8.046, 9.898, 6.021], [7.827, 2.416, 6.501], [3.743, 2.668, 9.694], [10.423, 9.492, 8.765], [0.202, 6.219, 4.923], [7.679, 7.788, 1.352], [7.796, 2.935, 1.0], [8.445, 3.176, 9.238], [10.982, 2.425, 0.996], [8.684, 7.536, 3.916], [0.953, 0.722, 5.194], [0.609, 3.171, 5.896], [3.36, 7.937, 7.747], [0.314, 4.098, 8.998], [2.364, 3.331, 0.729], [7.539, 5.585, 9.473], [4.084, 5.908, 3.066], [7.007, 0.56, 2.484], [8.222, 10.805, 8.663], [2.02, 10.056, 9.24], [0.847, 5.37, 0.759], [2.424, 4.384, 7.223]], "Sr": [[1.062, 1.912, 10.086], [7.677, 5.927, 6.704], [0.285, 11.095, 2.449], [5.073, 7.528, 1.622]], "Ta": [[7.836, 9.887, 1.445], [10.45, 4.539, 4.584], [4.486, 1.322, 8.656], [9.047, 9.302, 4.43], [4.155, 4.643, 6.529], [9.667, 10.713, 10.237], [8.313, 1.576, 8.289], [8.061, 7.206, 10.612], [8.6, 6.111, 2.617], [1.696, 8.403, 8.303], [0.545, 4.837, 7.408], [2.087, 2.541, 4.596], [0.655, 8.004, 5.372], [6.217, 2.414, 5.571], [8.884, 9.227, 7.632], [0.16, 7.07, 0.475], [4.159, 3.534, 0.241], [0.715, 3.719, 1.809], [5.641, 10.653, 3.607], [4.331, 8.203, 5.854], [1.944, 9.632, 11.108], [10.405, 1.374, 5.442]], "Ti": [[6.462, 2.191, 1.925], [5.578, 5.671, 9.76], [4.372, 11.055, 0.708], [5.254, 4.787, 3.495], [7.846, 4.03, 10.75], [2.545, 11.128, 6.309]]}}, "run_times": ["melt and quench on the learned potential PET-MAD-S 1.6 (with VASP's single points, to correct its pressure), 6 runs (101 to 103 atoms): 7,374 to 8,135 s each on 4 vCPUs (AMD EPYC, Intel Xeon).", "r²SCAN+rVV10 relaxation in VASP, 6 runs (101 to 103 atoms): 681 to 3,503 s each on 16 vCPUs (AMD EPYC, Intel Xeon).", "r²SCAN response to a field in VASP, 4 runs (101 to 103 atoms): 2,038 to 3,167 s each on 16 vCPUs (AMD EPYC, Intel Xeon).", "r²SCAN+rVV10 force constants in VASP, 4 runs (101 to 103 atoms): 759 to 987 s each on 16 vCPUs (AMD EPYC, Intel Xeon).", "r²SCAN+rVV10 elastic constants in VASP, 6 runs (101 to 103 atoms): 1,144 to 2,210 s each on 16 vCPUs (AMD EPYC, Intel Xeon).", "HSE06 levels in VASP, 4 runs (101 to 103 atoms): 223 to 491 s each on 16 vCPUs (AMD EPYC, Intel Xeon).", "r²SCAN optical spectrum in VASP, 4 runs (101 to 103 atoms): 875 to 1,400 s each on 16 vCPUs (AMD EPYC)."]}